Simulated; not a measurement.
{"material": "amorphous SiO₂/largely crystalline HfO₂ with an oxide layer of 75% W and 25% Mo", "family": "dipole layers between amorphous silica and largely crystalline hafnia", "design": {"dopant": "W", "codopant": "Mo", "share": 25}, "added_cations_1e14_per_cm2": {"Mo": 1.81, "W": 5.44}, "method": "Learned potentials made this structure. NEP89 quenched the two films, and PET-MAD relaxed them, and then, with every mass set to 25 u, melted the middle of the stack at 5000 K, held it at 3200 K for 4.5 ps, cooled it to 1400 K in 9 ps and then to 100 K, and relaxed it. r²SCAN at 500 eV (PAW, Γ point, dipole correction) then relaxed it for up to 12 steps, towards 0.12 eV/Å. Atoms tagged 0 stayed where the potentials put them, and those tagged 2 moved as one body. The undoped stacks' and crystalline oxides' values were calculated beforehand in the DFT code, with the same PAW files. A threshold shift is the vacuum step of a blank, which is the same stack with a layer of HfO₂, less this stack's.", "check_against_measurements": "This method missed its check: for six elements, differences between mean shifts were 0.32 V off, where 0.25 was allowed and predicting no change gives 0.44. That supports a large change's direction, and not its size. The other quantities are unchecked. No measured shift was compared for Mo. No measured shift was compared for W.", "limits": "There is no silicon channel, gate metal or fixed charge, and the layer was put at the interface by hand. The potentials have no explicit long-range electrostatics. PET-MAD's energies favour large dipoles more than r²SCAN's do, so it probably exaggerates differences between layers. The slab's free faces can set its gap. The melt's height is fixed by an assumed volume for each oxide, which the added thickness mostly repeats.", "note": "This is one small glass. Its step scatters from glass to glass by 0.6 to 1.2 V, depending on the layer, so only the mean of many is a prediction. A state's shares are as the DFT code divides it among the atoms, and another division would give other shares.", "zero_of_the_shifts": "The blank only adds HfO₂ to HfO₂, which should shift nothing, yet its vacuum step lies 0.26 ± 0.05 V from that of the stack with no layer, for an unknown cause. So the zero of these shifts is unsure by about that much, and those from the blank were mostly more negative than the measured ones. This layer's mean shift is negative from the blank and positive from the stack with no layer, so the calculation doesn't show which way it moves a threshold.", "threshold_shift_of_all_cells_V": {"mean": -0.197, "standard_error": 0.074, "cells": 125, "mean_from_the_stack_with_no_layer": 0.069}, "r2SCAN": {"vacuum_step_hafnia_less_silica_eV": -0.375, "slab_gap_eV": 1.828, "highest_filled_state_shares": {"Si": 0.0, "O": 0.95, "Hf": 0.05, "W": 0.0, "Mo": 0.0}, "lowest_empty_state_shares": {"Si": 0.02, "O": 0.38, "Hf": 0.0, "W": 0.0, "Mo": 0.6}, "threshold_shift_V": -0.246, "largest_force_left_eV_per_angstrom": 0.053, "dopants": {"Mo": {"effective_coordination_number": 4.21, "oxygen_bond_angstrom": 1.804, "share_of_its_oxygens_on_Si": 0.5, "share_of_its_oxygens_on_Hf": 0.0}, "W": {"effective_coordination_number": 4.65, "oxygen_bond_angstrom": 1.84, "share_of_its_oxygens_on_Si": 0.17, "share_of_its_oxygens_on_Hf": 0.38}}, "Si_O_Si_bridges": 44, "oxygens_on_one_Si": 8, "O_O_bonds": 0}, "structure_from_the_learned_potentials": {"cell_angstrom": [10.5, 10.5, 31.0], "elements": "Si O O Si Si O O O O Si O O O Si O Si O Si O O O O Si O Si Si Si Si O O Si O O O Si Si Si Si O O O O Si O O O Si O O O O O O O O Si O O O O O O O O O Si O Si O Si O Si O O O Hf O O Hf O Hf Hf Hf O O Hf Hf O Hf O O O Hf O Hf O O O O O Hf Hf O O Hf O Hf O O O O O O Hf Hf O O Hf O O O O O Hf O Hf O O O Hf O Hf O O O Hf Hf O O Hf O O O O O O O W W O W O O O O O Mo O O O O W O Mo O O O O W O O O W O O O", "tags": "01111010111010101101110001110011001101001000010100111111110111100010000121221121212121122221121111212221221111211112212212112222221221121211212111111111111111111111111111111111", "positions_angstrom": [[6.169, 8.598, 8.602], [0.208, 9.932, 12.133], [9.992, 3.151, 9.947], [9.44, 9.972, 11.131], [10.494, 8.948, 15.494], [3.147, 6.063, 6.843], [0.971, 7.347, 11.664], [7.966, 6.501, 6.1], [5.299, 8.1, 9.847], [8.187, 8.866, 13.571], [9.491, 1.639, 13.824], [3.481, 0.656, 8.263], [9.576, 5.001, 11.913], [1.668, 5.991, 7.533], [5.608, 5.714, 10.916], [1.436, 3.488, 6.234], [4.397, 10.316, 13.767], [2.955, 0.236, 13.082], [7.749, 8.847, 8.793], [8.77, 7.368, 13.213], [5.093, 1.26, 10.261], [0.882, 8.398, 14.224], [9.06, 3.06, 6.58], [9.16, 4.525, 7.224], [2.323, 1.757, 8.45], [0.125, 3.938, 11.239], [8.491, 6.176, 12.155], [1.849, 6.407, 10.631], [2.502, 4.258, 5.221], [5.231, 5.897, 5.443], [8.72, 7.773, 9.532], [10.325, 7.832, 16.659], [0.892, 1.212, 8.972], [1.892, 6.64, 9.013], [4.865, 7.158, 11.06], [0.599, 2.15, 13.817], [6.396, 6.218, 6.587], [5.158, 8.859, 13.732], [6.425, 4.864, 7.524], [9.197, 1.808, 7.613], [9.102, 9.386, 14.786], [5.918, 7.503, 7.442], [6.14, 3.351, 6.947], [2.119, 2.193, 6.898], [5.834, 2.175, 8.017], [2.953, 2.721, 9.634], [3.899, 4.96, 5.87], [5.202, 8.042, 12.348], [10.445, 3.09, 5.639], [4.702, 3.563, 6.198], [0.562, 10.269, 16.296], [3.1, 1.264, 11.867], [1.377, 4.879, 10.817], [0.678, 2.898, 12.362], [3.341, 6.701, 11.111], [3.898, 2.186, 10.859], [4.549, 3.413, 11.708], [9.124, 0.736, 10.169], [7.493, 2.953, 6.065], [5.452, 1.876, 17.85], [8.093, 6.892, 10.745], [9.832, 8.746, 10.136], [1.758, 0.965, 13.935], [9.209, 6.753, 8.431], [0.376, 6.528, 6.612], [5.028, 0.92, 8.681], [8.192, 9.703, 12.151], [9.854, 1.72, 9.095], [5.696, 10.062, 8.181], [9.309, 6.097, 6.982], [1.32, 4.409, 7.594], [1.105, 8.656, 12.632], [7.357, 10.11, 23.962], [5.494, 0.907, 21.906], [2.103, 2.375, 25.727], [5.607, 3.746, 24.252], [4.879, 7.332, 17.619], [7.273, 0.701, 20.136], [3.859, 6.33, 25.355], [2.212, 8.709, 22.102], [2.107, 3.745, 24.254], [5.709, 9.916, 20.543], [9.106, 8.996, 24.254], [2.073, 0.966, 21.373], [5.61, 5.184, 25.778], [7.35, 2.083, 21.656], [0.292, 7.48, 21.684], [7.355, 7.584, 23.77], [0.359, 6.331, 25.355], [0.354, 7.583, 23.77], [9.107, 7.626, 25.728], [5.635, 8.694, 22.157], [2.248, 9.754, 20.237], [5.609, 10.435, 25.777], [2.305, 4.678, 20.296], [7.159, 3.597, 10.404], [0.334, 9.123, 20.489], [7.312, 5.942, 20.073], [2.104, 7.625, 25.73], [9.115, 4.189, 18.156], [2.106, 8.995, 24.256], [7.359, 6.331, 25.354], [3.852, 7.583, 23.771], [9.137, 0.963, 21.918], [0.357, 1.082, 25.352], [0.357, 10.109, 23.964], [0.292, 2.237, 21.547], [5.669, 6.18, 21.97], [10.283, 1.228, 19.717], [3.996, 8.691, 20.22], [0.353, 2.333, 23.768], [3.994, 5.879, 20.189], [7.344, 3.43, 20.189], [8.969, 4.711, 20.197], [7.405, 7.28, 21.644], [9.107, 10.434, 25.778], [3.85, 2.333, 23.768], [5.678, 4.748, 20.423], [0.359, 4.86, 23.965], [2.108, 10.434, 25.778], [2.168, 3.432, 22.112], [5.604, 2.376, 25.723], [1.923, 6.238, 21.552], [3.896, 7.276, 21.667], [2.11, 5.183, 25.779], [3.857, 1.082, 25.353], [9.104, 2.376, 25.724], [3.857, 4.86, 23.964], [5.605, 7.626, 25.726], [9.107, 3.747, 24.252], [6.19, 3.345, 15.596], [7.358, 1.083, 25.351], [3.856, 10.109, 23.964], [9.08, 3.482, 22.042], [3.853, 3.329, 20.065], [5.606, 8.997, 24.253], [3.821, 2.086, 21.643], [7.352, 2.335, 23.767], [5.564, 3.459, 22.085], [8.985, 10.06, 20.422], [9.108, 5.185, 25.778], [9.022, 8.71, 22.138], [7.358, 4.862, 23.962], [0.403, 3.859, 20.279], [4.074, 10.19, 16.84], [2.001, 5.517, 18.474], [9.359, 9.94, 18.334], [5.104, 3.482, 16.947], [3.699, 1.006, 17.842], [7.182, 1.017, 15.187], [10.154, 3.724, 16.742], [0.677, 3.085, 15.101], [0.367, 5.337, 16.608], [1.95, 0.502, 18.411], [3.364, 2.545, 16.825], [5.713, 4.526, 18.226], [7.895, 2.35, 14.476], [4.14, 5.011, 16.11], [4.48, 7.8, 14.772], [9.229, 6.184, 21.715], [0.792, 2.663, 17.704], [4.007, 6.823, 16.251], [4.131, 0.593, 19.675], [6.271, 4.15, 11.691], [2.307, 7.179, 16.42], [1.754, 8.239, 18.697], [10.22, 6.549, 19.332], [7.216, 5.364, 12.787], [10.424, 0.779, 17.794], [9.21, 1.705, 16.902], [6.696, 8.964, 14.161], [7.337, 8.702, 20.191], [0.874, 6.885, 17.971], [8.699, 3.715, 15.401], [6.929, 2.798, 12.986], [2.59, 9.261, 12.504]]}, "structure_after_r2SCAN": {"cell_angstrom": [10.5, 10.5, 31.0], "elements": "Si O O Si Si O O O O Si O O O Si O Si O Si O O O O Si O Si Si Si Si O O Si O O O Si Si Si Si O O O O Si O O O Si O O O O O O O O Si O O O O O O O O O Si O Si O Si O Si O O O Hf O O Hf O Hf Hf Hf O O Hf Hf O Hf O O O Hf O Hf O O O O O Hf Hf O O Hf O Hf O O O O O O Hf Hf O O Hf O O O O O Hf O Hf O O O Hf O Hf O O O Hf Hf O O Hf O O O O O O O W W O W O O O O O Mo O O O O W O Mo O O O O W O O O W O O O", "tags": "01111010111010101101110001110011001101001000010100111111110111100010000121221121212121122221121111212221221111211112212212112222221221121211212111111111111111111111111111111111", "positions_angstrom": [[6.169, 8.598, 8.602], [0.229, 9.932, 12.077], [9.99, 3.167, 9.898], [9.449, 9.968, 11.1], [10.557, 8.883, 15.391], [3.147, 6.063, 6.843], [0.978, 7.347, 11.595], [7.966, 6.501, 6.1], [5.254, 8.112, 9.814], [8.215, 8.826, 13.536], [9.498, 1.583, 13.673], [3.481, 0.656, 8.263], [9.599, 4.972, 11.888], [1.668, 5.991, 7.533], [5.655, 5.724, 10.822], [1.436, 3.488, 6.234], [4.424, 10.274, 13.691], [2.992, 0.213, 13.009], [7.749, 8.847, 8.793], [8.797, 7.323, 13.2], [5.108, 1.268, 10.253], [0.953, 8.369, 14.118], [9.06, 3.06, 6.58], [9.16, 4.525, 7.224], [2.323, 1.757, 8.45], [0.143, 3.92, 11.198], [8.515, 6.145, 12.135], [1.87, 6.384, 10.62], [2.502, 4.258, 5.221], [5.231, 5.897, 5.443], [8.732, 7.782, 9.525], [10.359, 7.735, 16.507], [0.892, 1.212, 8.972], [1.892, 6.64, 9.013], [4.878, 7.136, 11.023], [0.604, 2.073, 13.704], [6.396, 6.218, 6.587], [5.194, 8.823, 13.684], [6.425, 4.864, 7.524], [9.197, 1.808, 7.613], [9.164, 9.361, 14.71], [5.918, 7.503, 7.442], [6.14, 3.351, 6.947], [2.119, 2.193, 6.898], [5.834, 2.175, 8.017], [2.971, 2.738, 9.604], [3.899, 4.96, 5.87], [5.26, 8.01, 12.299], [10.445, 3.09, 5.639], [4.702, 3.563, 6.198], [0.665, 10.185, 16.172], [3.14, 1.305, 11.854], [1.394, 4.861, 10.788], [0.711, 2.84, 12.262], [3.362, 6.65, 11.118], [3.92, 2.218, 10.834], [4.567, 3.466, 11.639], [9.119, 0.748, 10.168], [7.493, 2.953, 6.065], [5.494, 1.755, 17.654], [8.129, 6.891, 10.737], [9.853, 8.768, 10.079], [1.762, 0.893, 13.847], [9.209, 6.753, 8.431], [0.376, 6.528, 6.612], [5.028, 0.92, 8.681], [8.206, 9.652, 12.108], [9.854, 1.72, 9.095], [5.696, 10.062, 8.181], [9.309, 6.097, 6.982], [1.32, 4.409, 7.594], [1.149, 8.661, 12.54], [7.383, 9.896, 23.771], [5.516, 0.706, 21.72], [2.129, 2.16, 25.536], [5.633, 3.531, 24.061], [4.803, 7.206, 17.515], [7.304, 0.524, 19.958], [3.885, 6.115, 25.164], [2.228, 8.512, 21.908], [2.133, 3.53, 24.064], [5.739, 9.729, 20.357], [9.132, 8.782, 24.064], [2.104, 0.783, 21.187], [5.635, 4.97, 25.587], [7.373, 1.891, 21.471], [0.318, 7.301, 21.499], [7.381, 7.37, 23.58], [0.385, 6.117, 25.164], [0.38, 7.369, 23.579], [9.132, 7.411, 25.537], [5.672, 8.494, 21.959], [2.27, 9.567, 20.055], [5.634, 10.22, 25.587], [2.324, 4.491, 20.095], [7.178, 3.624, 10.254], [0.358, 8.955, 20.307], [7.338, 5.769, 19.894], [2.13, 7.41, 25.539], [9.095, 4.032, 18.004], [2.132, 8.781, 24.065], [7.384, 6.116, 25.163], [3.877, 7.369, 23.58], [9.168, 0.776, 21.737], [0.383, 0.867, 25.162], [0.383, 9.894, 23.773], [0.326, 2.061, 21.376], [5.694, 5.988, 21.78], [10.306, 1.09, 19.552], [4.019, 8.516, 20.053], [0.379, 2.118, 23.577], [4.012, 5.682, 20.017], [7.368, 3.254, 20.016], [8.989, 4.533, 20.044], [7.427, 7.102, 21.455], [9.133, 10.22, 25.587], [3.876, 2.118, 23.578], [5.709, 4.576, 20.245], [0.384, 4.646, 23.774], [2.133, 10.219, 25.588], [2.209, 3.246, 21.914], [5.63, 2.161, 25.533], [1.934, 6.058, 21.345], [3.912, 7.082, 21.48], [2.136, 4.968, 25.589], [3.883, 0.867, 25.162], [9.13, 2.161, 25.533], [3.883, 4.645, 23.774], [5.63, 7.411, 25.535], [9.133, 3.532, 24.061], [6.219, 3.221, 15.388], [7.384, 0.868, 25.16], [3.882, 9.894, 23.774], [9.099, 3.288, 21.862], [3.86, 3.122, 19.837], [5.632, 8.782, 24.063], [3.854, 1.903, 21.448], [7.378, 2.121, 23.577], [5.572, 3.261, 21.885], [9.009, 9.88, 20.246], [9.134, 4.97, 25.587], [9.044, 8.526, 21.943], [7.384, 4.647, 23.771], [0.42, 3.694, 20.117], [4.036, 10.136, 16.628], [2.012, 5.358, 18.293], [9.396, 9.811, 18.142], [5.152, 3.354, 16.767], [3.701, 0.916, 17.689], [7.211, 0.913, 15.004], [10.153, 3.599, 16.608], [0.69, 3.01, 14.979], [0.316, 5.235, 16.46], [1.975, 0.398, 18.288], [3.389, 2.481, 16.698], [5.757, 4.403, 18.034], [7.885, 2.28, 14.323], [4.22, 4.901, 15.894], [4.487, 7.76, 14.686], [9.259, 6.006, 21.536], [0.814, 2.569, 17.572], [4.008, 6.698, 16.104], [4.182, 0.427, 19.471], [6.314, 4.141, 11.578], [2.293, 6.986, 16.227], [1.785, 8.082, 18.522], [10.214, 6.404, 19.136], [7.228, 5.332, 12.724], [10.456, 0.669, 17.657], [9.253, 1.586, 16.725], [6.728, 8.917, 14.129], [7.371, 8.526, 19.997], [0.884, 6.732, 17.798], [8.705, 3.617, 15.26], [6.964, 2.754, 12.796], [2.624, 9.272, 12.349]]}, "run_times": ["melt and quench of 2 cells with the learned potential PET-MAD, 64 runs (176 atoms): 2,081 to 5,469 s each on 4 vCPUs (AMD EPYC, Intel Xeon).", "r²SCAN relaxation, 127 runs (176 atoms): 154 to 815 s each on 16 vCPUs (AMD EPYC, Intel Xeon).", "HSE06 single point, 4 runs (176 atoms): 682 to 804 s each on 16 vCPUs (AMD EPYC, Intel Xeon)."]}